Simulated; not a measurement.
{"formula": "Ca2Sb2O7", "space_group": "Imma", "property": "shifts of the vibrations at Γ with pressure", "method": {"name": "harmonic modes at Γ, from force constants by perturbation theory in r²SCAN, in cells with 2% less and more volume, with the shape and atoms relaxed", "program": "The DFT code, with our own scripts for the modes and their slopes", "known_error": "In our tests on 14 insulators without moments, half of 62 measured slopes, all under 10 cm⁻¹ per GPa, were met within 0.4, and nine in ten within 1.1."}, "notes": ["A Grüneisen parameter is −d ln ν/d ln V, and a slope is that times the frequency over the bulk modulus, both at zero pressure and 0 K.", "In our tests, two codes' Grüneisen parameters differed by up to 0.15 for lines above 170 cm⁻¹, and mostly by up to 0.4 for those from 90 to 150, and none under 90 was compared. For a line near 90 cm⁻¹ that pressure softens fast, they were −5.9 and −4.4.", "Polar modes are taken at their transverse frequencies.", "The values leave out spin–orbit coupling.", "The remaining notes are on the crystal's structure and ground state.", "The gap in r²SCAN is typically 20 to 30% too narrow, by our tests."], "caution": "The crystal's structure or ground state is in some doubt; see the notes after the results.", "structure": {"cell": {"a": 7.314, "b": 10.228, "c": 7.479}, "sites": [["Ca", "4a", 0, 0, 0], ["Ca", "4c", 0.25, 0.25, 0.25], ["Sb", "4b", 0, 0, 0.5], ["Sb", "4d", 0.25, 0.25, 0.75], ["O", "4e", 0, 0.25, 0.8472], ["O", "8h", 0, 0.0938, 0.2713], ["O", "16j", 0.2086, 0.1182, 0.5634]], "relaxed_in": "r²SCAN", "starting_structure": "a calculated one from the Materials Project"}, "values": {"highest_mode_slope_cm-1_per_GPa": 6.7, "highest_mode_gruneisen_parameter": 1.24, "least_gruneisen_parameter_of_modes_from_50_cm-1": -0.3, "modes": [{"frequency_cm-1": 81, "symmetry": "B1u", "allowed_in": "infrared", "gruneisen_parameter": 6.0, "slope_cm-1_per_GPa": 3.1, "kinetic_energy_and_motion": "Ca 90%"}, {"frequency_cm-1": 89, "symmetry": "B3u", "allowed_in": "infrared", "gruneisen_parameter": 7.3, "slope_cm-1_per_GPa": 4.2, "kinetic_energy_and_motion": "Ca 97%"}, {"frequency_cm-1": 89, "symmetry": "B2u", "allowed_in": "infrared", "gruneisen_parameter": 3.5, "slope_cm-1_per_GPa": 2.0, "kinetic_energy_and_motion": "Ca 68%, O 21%"}, {"frequency_cm-1": 130, "symmetry": "B2u", "allowed_in": "infrared", "gruneisen_parameter": -0.3, "slope_cm-1_per_GPa": -0.2, "kinetic_energy_and_motion": "Sb 47%, Ca 38%, O 16%"}, {"frequency_cm-1": 133, "symmetry": "Au", "allowed_in": "neither Raman nor infrared", "gruneisen_parameter": 1.0, "slope_cm-1_per_GPa": 0.9, "kinetic_energy_and_motion": "Sb 43%, Ca 43%"}, {"frequency_cm-1": 140, "symmetry": "B1u", "allowed_in": "infrared", "gruneisen_parameter": 1.5, "slope_cm-1_per_GPa": 1.4, "kinetic_energy_and_motion": "Ca 54%, Sb 40%"}, {"frequency_cm-1": 142, "symmetry": "Au", "allowed_in": "neither Raman nor infrared", "gruneisen_parameter": 1.7, "slope_cm-1_per_GPa": 1.5, "kinetic_energy_and_motion": "Ca 53%, Sb 41%"}, {"frequency_cm-1": 144, "symmetry": "B3u", "allowed_in": "infrared", "gruneisen_parameter": 0.9, "slope_cm-1_per_GPa": 0.9, "kinetic_energy_and_motion": "Sb 43%, Ca 42%"}, {"frequency_cm-1": 148, "symmetry": "B1g", "allowed_in": "Raman", "gruneisen_parameter": 0.2, "slope_cm-1_per_GPa": 0.2, "kinetic_energy_and_motion": "O 100%"}, {"frequency_cm-1": 156, "symmetry": "B2u", "allowed_in": "infrared", "gruneisen_parameter": 1.1, "slope_cm-1_per_GPa": 1.1, "kinetic_energy_and_motion": "Ca 41%, Sb 36%, O 23%"}, {"frequency_cm-1": 163, "symmetry": "B1u", "allowed_in": "infrared", "gruneisen_parameter": 0.9, "slope_cm-1_per_GPa": 1.0, "kinetic_energy_and_motion": "Sb 49%, Ca 30%, O 21%"}, {"frequency_cm-1": 166, "symmetry": "B3u", "allowed_in": "infrared", "gruneisen_parameter": 1.1, "slope_cm-1_per_GPa": 1.2, "kinetic_energy_and_motion": "Sb 56%, Ca 33%"}, {"frequency_cm-1": 179, "symmetry": "B3g", "allowed_in": "Raman", "gruneisen_parameter": 0.96, "slope_cm-1_per_GPa": 1.1, "kinetic_energy_and_motion": "O 100%"}, {"frequency_cm-1": 186, "symmetry": "Au", "allowed_in": "neither Raman nor infrared", "gruneisen_parameter": 1.7, "slope_cm-1_per_GPa": 2.0, "kinetic_energy_and_motion": "Ca 48%, Sb 44%"}, {"frequency_cm-1": 190, "symmetry": "B3u", "allowed_in": "infrared", "gruneisen_parameter": 1.65, "slope_cm-1_per_GPa": 2.0, "kinetic_energy_and_motion": "Ca 63%, Sb 35%"}, {"frequency_cm-1": 196, "symmetry": "B1u", "allowed_in": "infrared", "gruneisen_parameter": 0.75, "slope_cm-1_per_GPa": 0.9, "kinetic_energy_and_motion": "Sb 39%, O 33%, Ca 27%"}, {"frequency_cm-1": 198, "symmetry": "B3g", "allowed_in": "Raman", "gruneisen_parameter": 0.72, "slope_cm-1_per_GPa": 0.9, "kinetic_energy_and_motion": "O 100%"}, {"frequency_cm-1": 213, "symmetry": "B1u", "allowed_in": "infrared", "gruneisen_parameter": 0.92, "slope_cm-1_per_GPa": 1.3, "kinetic_energy_and_motion": "Ca 60%, Sb 30%"}, {"frequency_cm-1": 213, "symmetry": "B2u", "allowed_in": "infrared", "gruneisen_parameter": 1.2, "slope_cm-1_per_GPa": 1.6, "kinetic_energy_and_motion": "O 50%, Sb 34%, Ca 17%"}, {"frequency_cm-1": 231, "symmetry": "B3u", "allowed_in": "infrared", "gruneisen_parameter": 1.22, "slope_cm-1_per_GPa": 1.8, "kinetic_energy_and_motion": "Sb 36%, O 32%, Ca 32%"}, {"frequency_cm-1": 237, "symmetry": "Au", "allowed_in": "neither Raman nor infrared", "gruneisen_parameter": 2.54, "slope_cm-1_per_GPa": 3.9, "kinetic_energy_and_motion": "Ca 48%, O 33%, Sb 18%"}, {"frequency_cm-1": 247, "symmetry": "B2u", "allowed_in": "infrared", "gruneisen_parameter": 1.3, "slope_cm-1_per_GPa": 2.1, "kinetic_energy_and_motion": "O 43%, Ca 40%, Sb 17%"}, {"frequency_cm-1": 262, "symmetry": "B1u", "allowed_in": "infrared", "gruneisen_parameter": 1.12, "slope_cm-1_per_GPa": 1.9, "kinetic_energy_and_motion": "Ca 43%, O 32%, Sb 25%"}, {"frequency_cm-1": 278, "symmetry": "B2g", "allowed_in": "Raman", "gruneisen_parameter": 0.88, "slope_cm-1_per_GPa": 1.6, "kinetic_energy_and_motion": "O 100%"}, {"frequency_cm-1": 279, "symmetry": "B2u", "allowed_in": "infrared", "gruneisen_parameter": 1.13, "slope_cm-1_per_GPa": 2.0, "kinetic_energy_and_motion": "O 65%, Ca 26%"}, {"frequency_cm-1": 289, "symmetry": "B3u", "allowed_in": "infrared", "gruneisen_parameter": 1.12, "slope_cm-1_per_GPa": 2.1, "kinetic_energy_and_motion": "O 78%"}, {"frequency_cm-1": 295, "symmetry": "Au", "allowed_in": "neither Raman nor infrared", "gruneisen_parameter": 0.78, "slope_cm-1_per_GPa": 1.5, "kinetic_energy_and_motion": "O 92%"}, {"frequency_cm-1": 307, "symmetry": "Ag", "allowed_in": "Raman", "gruneisen_parameter": 1.12, "slope_cm-1_per_GPa": 2.2, "kinetic_energy_and_motion": "O 100%"}, {"frequency_cm-1": 309, "symmetry": "B1u", "allowed_in": "infrared", "gruneisen_parameter": 1.15, "slope_cm-1_per_GPa": 2.3, "kinetic_energy_and_motion": "O 49%, Sb 31%, Ca 21%"}, {"frequency_cm-1": 322, "symmetry": "B1g", "allowed_in": "Raman", "gruneisen_parameter": 1.27, "slope_cm-1_per_GPa": 2.6, "kinetic_energy_and_motion": "O 100%"}, {"frequency_cm-1": 328, "symmetry": "Ag", "allowed_in": "Raman", "gruneisen_parameter": 1.14, "slope_cm-1_per_GPa": 2.4, "kinetic_energy_and_motion": "O 100%"}, {"frequency_cm-1": 345, "symmetry": "Au", "allowed_in": "neither Raman nor infrared", "gruneisen_parameter": 0.87, "slope_cm-1_per_GPa": 1.9, "kinetic_energy_and_motion": "O 96%"}, {"frequency_cm-1": 352, "symmetry": "B3u", "allowed_in": "infrared", "gruneisen_parameter": 1.15, "slope_cm-1_per_GPa": 2.6, "kinetic_energy_and_motion": "O 91%"}, {"frequency_cm-1": 356, "symmetry": "B1u", "allowed_in": "infrared", "gruneisen_parameter": 1.4, "slope_cm-1_per_GPa": 3.2, "kinetic_energy_and_motion": "Sb 44%, O 29%, Ca 27%"}, {"frequency_cm-1": 361, "symmetry": "B2g", "allowed_in": "Raman", "gruneisen_parameter": 1.26, "slope_cm-1_per_GPa": 2.9, "kinetic_energy_and_motion": "O 100%"}, {"frequency_cm-1": 366, "symmetry": "B3g", "allowed_in": "Raman", "gruneisen_parameter": 1.23, "slope_cm-1_per_GPa": 2.9, "kinetic_energy_and_motion": "O 100%"}, {"frequency_cm-1": 381, "symmetry": "B2u", "allowed_in": "infrared", "gruneisen_parameter": 1.12, "slope_cm-1_per_GPa": 2.7, "kinetic_energy_and_motion": "Sb 41%, O 31%, Ca 28%"}, {"frequency_cm-1": 389, "symmetry": "B1g", "allowed_in": "Raman", "gruneisen_parameter": 1.09, "slope_cm-1_per_GPa": 2.7, "kinetic_energy_and_motion": "O 100%"}, {"frequency_cm-1": 401, "symmetry": "B2u", "allowed_in": "infrared", "gruneisen_parameter": 1.06, "slope_cm-1_per_GPa": 2.7, "kinetic_energy_and_motion": "O 73%, Sb 16%"}, {"frequency_cm-1": 416, "symmetry": "B1u", "allowed_in": "infrared", "gruneisen_parameter": 1.25, "slope_cm-1_per_GPa": 3.4, "kinetic_energy_and_motion": "O 70%, Ca 16%"}, {"frequency_cm-1": 431, "symmetry": "B2u", "allowed_in": "infrared", "gruneisen_parameter": 1.21, "slope_cm-1_per_GPa": 3.3, "kinetic_energy_and_motion": "O 72%, Sb 16%"}, {"frequency_cm-1": 451, "symmetry": "B3u", "allowed_in": "infrared", "gruneisen_parameter": 1.31, "slope_cm-1_per_GPa": 3.8, "kinetic_energy_and_motion": "O 55%, Sb 43%; stretches Sb–O"}, {"frequency_cm-1": 451, "symmetry": "B2g", "allowed_in": "Raman", "gruneisen_parameter": 0.92, "slope_cm-1_per_GPa": 2.7, "kinetic_energy_and_motion": "O 100%"}, {"frequency_cm-1": 453, "symmetry": "Au", "allowed_in": "neither Raman nor infrared", "gruneisen_parameter": 1.2, "slope_cm-1_per_GPa": 3.5, "kinetic_energy_and_motion": "O 57%, Sb 40%"}, {"frequency_cm-1": 455, "symmetry": "B1u", "allowed_in": "infrared", "gruneisen_parameter": 0.86, "slope_cm-1_per_GPa": 2.5, "kinetic_energy_and_motion": "O 80%"}, {"frequency_cm-1": 461, "symmetry": "Ag", "allowed_in": "Raman", "gruneisen_parameter": 0.98, "slope_cm-1_per_GPa": 2.9, "kinetic_energy_and_motion": "O 100%"}, {"frequency_cm-1": 472, "symmetry": "B3g", "allowed_in": "Raman", "gruneisen_parameter": 1.03, "slope_cm-1_per_GPa": 3.1, "kinetic_energy_and_motion": "O 100%"}, {"frequency_cm-1": 473, "symmetry": "Ag", "allowed_in": "Raman", "gruneisen_parameter": 0.95, "slope_cm-1_per_GPa": 2.9, "kinetic_energy_and_motion": "O 100%"}, {"frequency_cm-1": 483, "symmetry": "B1u", "allowed_in": "infrared", "gruneisen_parameter": 1.07, "slope_cm-1_per_GPa": 3.3, "kinetic_energy_and_motion": "O 57%, Sb 40%; stretches Sb–O"}, {"frequency_cm-1": 584, "symmetry": "B3g", "allowed_in": "Raman", "gruneisen_parameter": 1.47, "slope_cm-1_per_GPa": 5.5, "kinetic_energy_and_motion": "O 100%; stretches Sb–O"}, {"frequency_cm-1": 603, "symmetry": "B2u", "allowed_in": "infrared", "gruneisen_parameter": 1.33, "slope_cm-1_per_GPa": 5.1, "kinetic_energy_and_motion": "O 88%; stretches Sb–O"}, {"frequency_cm-1": 620, "symmetry": "B1g", "allowed_in": "Raman", "gruneisen_parameter": 1.85, "slope_cm-1_per_GPa": 7.4, "kinetic_energy_and_motion": "O 100%; stretches Sb–O"}, {"frequency_cm-1": 624, "symmetry": "Ag", "allowed_in": "Raman", "gruneisen_parameter": 1.2, "slope_cm-1_per_GPa": 4.8, "kinetic_energy_and_motion": "O 100%; stretches Sb–O"}, {"frequency_cm-1": 624, "symmetry": "B1u", "allowed_in": "infrared", "gruneisen_parameter": 1.21, "slope_cm-1_per_GPa": 4.8, "kinetic_energy_and_motion": "O 89%; stretches Sb–O"}, {"frequency_cm-1": 625, "symmetry": "B2g", "allowed_in": "Raman", "gruneisen_parameter": 1.71, "slope_cm-1_per_GPa": 6.9, "kinetic_energy_and_motion": "O 100%; stretches Sb–O"}, {"frequency_cm-1": 691, "symmetry": "B2u", "allowed_in": "infrared", "gruneisen_parameter": 1.66, "slope_cm-1_per_GPa": 7.4, "kinetic_energy_and_motion": "O 94%; stretches Sb–O"}, {"frequency_cm-1": 718, "symmetry": "B3u", "allowed_in": "infrared", "gruneisen_parameter": 1.51, "slope_cm-1_per_GPa": 7.0, "kinetic_energy_and_motion": "O 94%; stretches Sb–O"}, {"frequency_cm-1": 718, "symmetry": "B1u", "allowed_in": "infrared", "gruneisen_parameter": 1.61, "slope_cm-1_per_GPa": 7.4, "kinetic_energy_and_motion": "O 95%; stretches Sb–O"}, {"frequency_cm-1": 746, "symmetry": "Au", "allowed_in": "neither Raman nor infrared", "gruneisen_parameter": 1.61, "slope_cm-1_per_GPa": 7.7, "kinetic_energy_and_motion": "O 95%; stretches Sb–O"}, {"frequency_cm-1": 781, "symmetry": "B3g", "allowed_in": "Raman", "gruneisen_parameter": 1.33, "slope_cm-1_per_GPa": 6.7, "kinetic_energy_and_motion": "O 100%; stretches Sb–O"}, {"frequency_cm-1": 804, "symmetry": "B3u", "allowed_in": "infrared", "gruneisen_parameter": 1.49, "slope_cm-1_per_GPa": 7.7, "kinetic_energy_and_motion": "O 95%; stretches Sb–O"}, {"frequency_cm-1": 819, "symmetry": "Ag", "allowed_in": "Raman", "gruneisen_parameter": 1.34, "slope_cm-1_per_GPa": 7.1, "kinetic_energy_and_motion": "O 100%; stretches Sb–O"}, {"frequency_cm-1": 841, "symmetry": "B2g", "allowed_in": "Raman", "gruneisen_parameter": 1.24, "slope_cm-1_per_GPa": 6.7, "kinetic_energy_and_motion": "O 100%; stretches Sb–O"}], "bulk_modulus_GPa": 155, "percent_change_of_axes_for_1_percent_of_volume": {"a": 0.29, "b": 0.32, "c": 0.39}}, "measured": ["Measured: bulk modulus 154.6 GPa (295 K, high-pressure X-ray diffraction to 9.23 GPa)."], "ground_state": {"method": "r²SCAN", "program": "dft", "energy_above_hull_meV_per_atom": 0, "magnetic_order": "none"}, "notes_on_the_results": {"notes": ["A separate calculation of its harmonic spectrum, by frozen waves, found no imaginary mode at its own wavevectors.", "The remaining notes are on the crystal's structure and ground state.", "Only estimates put some other structures of this formula higher, so one may still be lower. They rest partly on a stored DFT result in the DFT code's r²SCAN+rVV10, shifted by a fit to the scale of the DFT code's r²SCAN, and partly on structures that a learned potential relaxed, and DFT didn't."]}, "run_times": {"this_property": ["r²SCAN relaxation in a fixed cell, 6 runs (22 atoms, 5×5×5 k-mesh): from 7 s (1 step) to 17 s (4 steps) on 16 vCPUs, summing to 71 s.", "r²SCAN DFPT Γ-point phonons with their ground state, 3 runs (22 atoms, 45 k-points): 38 to 44 s each on 16 vCPUs, summing to 2.0 min.", "Together these used 51 vCPU-minutes."]}}